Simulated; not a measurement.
{"formula": "Ca2Y3NpN6", "space_group": "C2/m", "property": "effective masses", "method": {"name": "r²SCAN without spin–orbit coupling or phonons, as the bare bands' conductivity masses, averaged over each edge's carriers at 300 K", "program": "The DFT code and BoltzTraP2 26.3.1", "known_error": "We have no test on magnets or on f bands, whose masses depend strongly on the functional."}, "notes": ["A carrier's mass is the harmonic mean over directions.", "The distance to the next band is the least at one k-point, among the states within 0.1 eV of the edge.", "The moments are held in their order, which a real crystal may have lost at 300 K. Another order, even of nearly the same energy, can halve or double a heavy mass.", "In reality an actinide's 5f bands are much changed by spin–orbit coupling and by correlation, which are left out, so the figures for any edge that is made of them are only a rough guide.", "The remaining notes are on the crystal's structure and ground state.", "A partly filled 5f shell has several states in r²SCAN, and a calculation can end in one that is up to 0.1 eV per atom above the lowest, with another gap and another ranking of the magnetic orders.", "The ground state's moments on neptunium are the spins alone, without the orbital moments that spin–orbit coupling brings. The real moments on neptunium, and their order, may be quite different, or they may vanish.", "r²SCAN puts the filled 5f levels of neptunium too high and the empty ones too low, so the real gap may be much wider than r²SCAN's.", "With spin–orbit coupling a gap in r²SCAN is usually too narrow, so it needn't be nearer the real one than the gap without.", "r²SCAN can choose the wrong magnetic order, or give one to a crystal that really has none."], "caution": "Some of these results are doubtful; see the notes after them.", "values": {"electron_mass_mₑ": 0.51, "electron_masses_by_direction_mₑ": {"along b": 0.38, "at 10° from [101]": 0.39, "at 10° from [10−1]": 1.6}, "electron_density_of_states_mass_mₑ": 0.58, "effective_density_of_conduction_states_at_300_K_per_cm3": 1.1e+19, "distance_to_the_next_conduction_band_of_its_spin_eV": 0.48, "hole_mass_mₑ": 2.9, "hole_masses_by_direction_mₑ": {"at 13° from [101]": 1.5, "along b": 3.6, "at 13° from [10−1]": 9.1}, "hole_density_of_states_mass_mₑ": 3.8, "effective_density_of_valence_states_at_300_K_per_cm3": 1.8e+20, "distance_to_the_next_valence_band_of_its_spin_eV": 0.36}, "structure": {"cell": {"a": 5.993, "b": 10.427, "c": 5.972, "beta": 108.95}, "sites": [["Ca", "4g", 0, 0.1681, 0], ["Y", "2c", 0, 0, 0.5], ["Y", "4h", 0, 0.3286, 0.5], ["Np", "2b", 0, 0.5, 0], ["N", "4i", 0.2869, 0, 0.2337], ["N", "8j", 0.2456, 0.3442, 0.2605]], "relaxed_in": "r²SCAN", "starting_structure": "a calculated one from the Alexandria database"}, "ground_state": {"method": "r²SCAN", "program": "dft", "energy_above_hull_meV_per_atom": 20, "magnetic_order": "antiferromagnetic", "kind_of_order_is_decided_in_this_method": false}, "notes_on_the_results": {"notes": ["The gap of these bands, 0.57 eV, is well under HSE06's, 1.70, so their edges may be other states than the real ones, or have other shapes.", "The magnetic cell is twice as large as the crystal's primitive cell. That folds the bands, so the next band can be the same one, brought from another wavevector.", "The remaining notes are on the crystal's structure and ground state.", "The magnetic order is undecided, since the lowest states are too close to rank with confidence.", "The magnetic order is in doubt, since the runs that ranked the orders may have filled the orbitals differently."]}, "run_times": {"this_property": ["r²SCAN single point with band energies, 7 runs (24 atoms, 120 k-points, spin-polarised): from 50 s (bands at 1 k-point) to 4.8 min (bands at 320 k-points) on 16 vCPUs, summing to 17 min.", "BoltzTraP2, band interpolation and Boltzmann transport (24 atoms, 8 bands, 665 irreducible k-points): 26 s on 4 vCPUs (AMD EPYC).", "Together these used 4.5 vCPU-hours."]}}